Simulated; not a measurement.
{"formula": "Rb2VS3", "space_group": "Cmcm", "property": "refractive index and optical absorption", "method": {"name": "r²SCAN+rVV10 by independent particles, moved to HSE06's gap, without excitons, local fields, phonons or spin–orbit coupling", "program": "dft", "known_error": "We have no test on magnets, and in our tests on 54 other crystals with direct gaps over 1.2 eV, it missed the refractive index measured below the gap by 3% on average."}, "notes": ["In a magnet one shift for all transitions is crude, and those within an ion's own shell, which colour many such crystals, are missing.", "HSE06 can open a false gap in a magnetic chalcogenide, pnictide or intermetallic compound of V, Cr, Fe, Co or Ni that is really a metal, or make a real gap far too wide: in one of our tests three times the measured one.", "The onsets share the error of HSE06's gap. In our tests on 44 magnetic insulators of 3d metals, HSE06 missed the measured gap, mostly an edge of absorption, by 0.7 eV on average, and was usually too wide.", "Coordinates of k are in the reciprocal axes of the conventional cell.", "The remaining notes are on the crystal's structure and ground state.", "Without a U, the gap in r²SCAN+rVV10 of a compound with moments on an open d shell can be several times too narrow.", "r²SCAN+rVV10 can choose the wrong magnetic order, or give one to a crystal that really has none."], "caution": "The crystal's structure or ground state is in some doubt; see the notes after the results.", "values": {"refractive_index_at_long_wavelengths": 2.26, "electronic_permittivity": 5.12, "refractive_index_at_589_nm": 2.9, "refractive_index_at_589_nm_by_polarisation": {"along a": 2.23, "along b": 2.85, "along c": 3.48}, "birefringence_at_long_wavelengths": 0.333, "birefringence_at_589_nm": 1.25, "abbe_number": null, "onset_of_direct_absorption_at_1_per_μm_eV": 2.04, "onset_above_band_gap_eV": 0.08, "onset_of_direct_absorption_at_10_per_μm_eV": 2.15, "direct_absorption_at_589_nm_per_μm": 5.9, "efficiency_of_an_ideal_solar_cell_0.5_μm_thick_by_direct_absorption_percent": 21.5}, "structure": {"cell": {"a": 11.677, "b": 8.681, "c": 6.443}, "sites": [["Rb", "8g", 0.157, 0.1673, 0.25], ["V", "4c", 0, 0.5878, 0.25], ["S", "4c", 0, 0.837, 0.25], ["S", "8e", 0.3691, 0, 0]], "relaxed_in": "r²SCAN+rVV10", "starting_structure": "a calculated one from the Alexandria database"}, "ground_state": {"method": "r²SCAN+rVV10", "program": "dft", "energy_above_hull_meV_per_atom": 27, "magnetic_order": "ferromagnetic", "kind_of_order_is_decided_in_this_method": false}, "notes_on_the_results": {"notes": ["Every transition is moved up by 0.96 eV, which makes the least direct gap 1.96 eV, as in HSE06. That is also its band gap.", "The transition across r²SCAN+rVV10's least direct gap, at the zone-boundary point k = (1, 0, 0), is weak: its Kane energy 2|p|²/m is 0.02 eV, as a mean over polarisations (0.00 along a, 0.07 along b and 0.00 along c). The first transition at that point whose mean Kane energy is 1 eV or more lies 0.48 eV higher.", "Some polarisation reaches 1 per μm at 2.04 eV, and at 2.36 eV all of them do, a spread of 0.33 eV. By axis, it is first reached at 2.36 eV along a, 2.04 eV along b and 2.04 eV along c.", "Up to 9 eV, the mean ε₂, smoothed by 0.1 eV, has peaks of 2.5 at 2.2 eV, 4.9 at 4.1 eV, 4.2 at 5.8 eV and 4.1 at 7.4 eV.", "Light of 589 nm lies above the direct gap, so the index there is the real part of a complex one, which we haven't tested and which can change fast with the wavelength. The mean index doesn't rise from 656 nm to 486, where it is 2.55 and 2.39, so it has no Abbe number.", "Sunlight (AM1.5G) offers 15.4 mA/cm² above the band gap of 1.96 eV, of which a film 500 nm thick on a mirror, with no reflection at its front, absorbs 14.1. With only the radiative loss of a perfect absorber with that gap, a film's efficiency would be 21.5%.", "The remaining notes are on the crystal's structure and ground state.", "Another structure of this formula, one built by analogy with a form of Rb₂VSe₃, in space group P-1, lies 24 meV per atom below the crystal.", "The magnetic order is undecided, since the lowest states are too close to rank with confidence."]}, "run_times": {"this_property": ["HSE06 single point with band energies (12 atoms, 36 k-points, bands at 6 k-points, spin-polarised): 39 s on 16 vCPUs (Intel Xeon).", "r²SCAN+rVV10 single point with independent-particle optics (12 atoms, 192 k-points, 48-point k-mesh for the optics, 119 bands, k·p interpolation between the k-points, spin-polarised): 70 s on 16 vCPUs (Intel Xeon).", "r²SCAN+rVV10 single point with independent-particle optics (12 atoms, 192 k-points, 1 k-point for the optics, 29 empty bands, spin-polarised): 25 s on 16 vCPUs (AMD EPYC).", "Together these used 36 vCPU-minutes."]}}